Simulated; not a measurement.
{"formula": "Li2Ba2UO6", "space_group": "R-3m", "property": "effective masses", "method": {"name": "r²SCAN without spin–orbit coupling or phonons, as the bare bands' conductivity masses, averaged over each edge's carriers at 300 K", "program": "The DFT code and BoltzTraP2 26.3.1"}, "notes": ["A carrier's mass is the harmonic mean over directions.", "The distance to the next band is the least at one k-point, among the states within 0.1 eV of the edge.", "Values are capped at 50 mₑ. A heavier mass is only rough, and the interpolation's noise can make it far too light.", "In reality an actinide's 5f bands are much changed by spin–orbit coupling and by correlation, which are left out, so the figures for any edge that is made of them are only a rough guide.", "Coordinates of k are in the reciprocal axes of the conventional cell.", "The remaining notes are on the crystal's structure and ground state.", "Where empty 5f levels set the gap, that in r²SCAN can be far narrower than a hybrid functional's, and we haven't tested it against measurement.", "With spin–orbit coupling a gap in r²SCAN is usually too narrow, so it needn't be nearer the real one than the gap without."], "caution": "Some of these results are doubtful; see the notes after them.", "values": {"electron_mass_mₑ": "over 50", "electron_masses_by_direction_mₑ": {"in the ab plane": "over 50", "along c": "over 50"}, "electron_density_of_states_mass_mₑ": 45, "effective_density_of_conduction_states_at_300_K_per_cm3": 7.6e+21, "conduction_bottom_at": "zone-boundary point k = (0.5, 0, 0.5)", "distance_to_the_next_conduction_band_eV": 0.78, "hole_mass_mₑ": 5.7, "hole_masses_by_direction_mₑ": {"in the ab plane": 4.7, "along c": 9.4}, "hole_density_of_states_mass_mₑ": 15, "effective_density_of_valence_states_at_300_K_per_cm3": 1.4e+21, "valence_top_at": "near k = (0.29, 0.29, 0)", "distance_to_the_next_valence_band_eV": 0.0}, "structure": {"cell": {"a": 5.937, "c": 16.151}, "sites": [["Li", "6c", 0, 0, 0.425], ["Ba", "6c", 0, 0, 0.225], ["U", "3a", 0, 0, 0], ["O", "18h", 0.1584, 0.8416, 0.0801]], "relaxed_in": "r²SCAN", "starting_structure": "a calculated one from the Alexandria database"}, "ground_state": {"method": "r²SCAN", "program": "dft", "energy_above_hull_meV_per_atom": 35, "magnetic_order": "none"}, "notes_on_the_results": {"notes": ["The conduction band comes within 0.02 eV of its bottom at a point near k = (0.29, 0.29, 0) too.", "Electrons, whose edge lies at the zone-boundary point k = (0.5, 0, 0.5): 410 mₑ in the ab plane and 120 along c, with a harmonic mean of 230. Their band comes within 0.02 eV of that edge at a point near k = (0.29, 0.29, 0), where the gap counts as direct. Their density-of-states mass, with all bands and valleys, is 45.2 mₑ. At the edge's own wavevector, the next band lies 0.79 eV higher. Among the states within 0.1 eV of the edge, that vertical distance falls to about 0.78 eV."], "on_the_method": {"known_error": "We have no test on bands as narrow as its electrons' and holes', whose masses depend strongly on the functional, and whose real carriers often hop as small polarons."}}, "run_times": {"this_property": ["r²SCAN single point with band energies, 3 runs (11 atoms, 4×4×4 k-mesh): from 8 s (bands at 44 k-points) to 15 s (bands at 20 k-points) on 4 vCPUs, summing to 32 s.", "r²SCAN single point with band energies, 3 runs (11 atoms, 4×4×4 k-mesh): from 4 s (bands at 280 k-points) to 12 s (bands at 320 k-points) on 16 vCPUs, summing to 28 s.", "BoltzTraP2, band interpolation and Boltzmann transport (11 atoms, 6 bands, 304 irreducible k-points): 6 s on 4 vCPUs (AMD EPYC).", "Together these used 10 vCPU-minutes."]}}